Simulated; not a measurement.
{"formula": "Ca3Cu2O4Cl2", "space_group": "I4/mmm", "property": "magnetic ground state among collinear orders", "method": {"name": "r²SCAN+U (U = 3 eV on Cu)", "program": "dft", "known_error": "It can choose the wrong order, or give one to a crystal that really has none, and on three antiferromagnets of divalent Cu in our tests, r²SCAN with a U made the strongest coupling 1.3 to 1.9 times the measured one. Its competing phases and elements may have used one too. Put on one zero, their energies agreed within 0.13 meV per atom in nine of ten, but about one magnetic run in fifty ended in another state."}, "notes": ["The moments are spins alone, and a site's is that within a sphere whose radius is about 0.4 of its atom's shortest bond.", "In our tests on ten oxides and oxychlorides of divalent Cu, the gap in r²SCAN with a U missed measured ones by 0.4 eV on average, and was from 1.0 too narrow to 0.4 too wide."], "caution": "Some of these results are doubtful; see the notes after them.", "values": {"magnetic_order": "antiferromagnetic", "kind_of_order_is_decided_in_this_method": true, "net_moment_μB_per_formula_unit": 0.0, "site_moments_μB": {"Cu": [0.57, -0.57]}, "list_of_orders": [{"order": "the ground state's order (spins opposed in all of the Cu–Cu pairs at 3.05 Å, all at 3.85 Å and half at 8.13 Å)", "energy_meV_per_magnetic_atom": -178}, {"order": "spins opposed in none of the Cu–Cu pairs at 3.05 Å, all at 3.85 Å and half at 8.13 Å", "energy_meV_per_magnetic_atom": -175}, {"order": "spins opposed in all of the Cu–Cu pairs at 3.05 Å, half at 3.85 Å and half at 8.13 Å", "energy_meV_per_magnetic_atom": -71}, {"order": "spins opposed in none of the Cu–Cu pairs at 3.05 Å, half at 3.85 Å and half at 8.13 Å", "energy_meV_per_magnetic_atom": -70}, {"order": "parallel spins (0.3 μB on Cu)", "energy_meV_per_magnetic_atom": 0}]}, "structure": {"cell": {"a": 3.853, "c": 21.43}, "sites": [["Ca", "2a", 0, 0, 0], ["Ca", "4e", 0, 0, 0.1458], ["Cu", "4e", 0, 0, 0.4283], ["O", "8g", 0, 0.5, 0.0741], ["Cl", "4e", 0, 0, 0.2994]], "relaxed_in": "r²SCAN+U (U = 3 eV on Cu)", "starting_structure": "a calculated one from the Materials Project"}, "ground_state": {"method": "r²SCAN+U", "program": "dft", "energy_above_hull_meV_per_atom": 0}, "notes_on_the_results": {"notes": ["By their coarse meshes of k-points, the list's energies can be several meV off.", "Spins are opposed in all of the Cu–Cu pairs at 3.07 Å and in all at 3.85 Å. The pairs that O bridges at over 140° are Cu–O–Cu at 3.85 Å (177°), all opposed.", "This is the lowest state found from nine collinear starts. The list's distances and energies, per Cu, are from rougher runs with fewer k-points, on the structure relaxed from parallel spins. With the two compared states relaxed and with the full k-points, this state lies 173 meV per Cu below parallel spins. The list leaves out further states, from −2.5 up. In the list, the state at 0 is a metal.", "The electrons with a U may settle in several states, and this is the lowest that a search found in this cell."]}}